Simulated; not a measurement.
{"formula": "C20H12B2Br2", "space_group": "P2_1/c", "property": "effective masses", "method": {"name": "r²SCAN+rVV10 without spin–orbit coupling or phonons, as the bare bands' conductivity masses, averaged over each edge's carriers at 300 K", "program": "The DFT code and BoltzTraP2 26.3.1"}, "notes": ["A carrier's mass is the harmonic mean over directions.", "The distance to the next band is the least at one k-point, among the states within 0.1 eV of the edge.", "A density-of-states mass gives the effective density of states at 300 K, and can lie under the conductivity mass where a band isn't parabolic.", "Spin–orbit coupling splits a degenerate valence top, and can make the holes' density-of-states mass lighter.", "Values are capped at 50 mₑ. A heavier mass is only rough, and the interpolation's noise can make it far too light.", "Coordinates of k are in the reciprocal axes of the conventional cell.", "The remaining notes are on the crystal's structure and ground state.", "In a crystal of molecules, the gap in r²SCAN+rVV10 was typically 35 to 45% narrower than by G₀W₀ in our tests."], "values": {"electron_mass_mₑ": 12, "electron_masses_by_direction_mₑ": {"at 2° from the normal to the bc plane": 4.5, "at 2° from c": 31, "along b": "over 50"}, "electron_density_of_states_mass_mₑ": 9.7, "effective_density_of_conduction_states_at_300_K_per_cm3": 7.5e+20, "conduction_bottom_at": "zone-boundary point k = (0.5, 0, 0)", "distance_to_the_next_conduction_band_eV": 0.0, "hole_mass_mₑ": 4.3, "hole_masses_by_direction_mₑ": {"at 3° from the normal to the bc plane": 1.7, "at 3° from c": 8.0, "along b": "over 50"}, "hole_density_of_states_mass_mₑ": 5.2, "effective_density_of_valence_states_at_300_K_per_cm3": 3e+20, "valence_top_at": "zone-boundary point k = (0, 0, 0.5)", "distance_to_the_next_valence_band_eV": 0.0}, "structure": {"cell": {"a": 3.881, "b": 18.801, "c": 10.548, "beta": 92.49}, "sites": [["C", "4e", 0.045, 0.1361, 0.2742], ["C", "4e", 0.0641, 0.094, 0.0552], ["C", "4e", 0.1157, 0.6533, 0.4855], ["C", "4e", 0.1391, 0.6964, 0.2706], ["C", "4e", 0.1339, 0.1259, 0.4041], ["C", "4e", 0.1457, 0.0835, 0.1855], ["C", "4e", 0.2191, 0.7047, 0.3979], ["C", "4e", 0.3094, 0.0663, 0.4486], ["C", "4e", 0.3227, 0.0226, 0.2315], ["C", "4e", 0.4036, 0.0121, 0.3591], ["H", "4e", 0.059, 0.1666, 0.4706], ["H", "4e", 0.1473, 0.0549, 0.9872], ["H", "4e", 0.1815, 0.6599, 0.5857], ["H", "4e", 0.2191, 0.7359, 0.2029], ["H", "4e", 0.3654, 0.7509, 0.4306], ["H", "4e", 0.3941, 0.5175, 0.6632], ["B", "4e", 0.4082, 0.0549, 0.5903], ["Br", "4e", 0.2974, 0.13, 0.7098]], "relaxed_in": "r²SCAN+rVV10", "starting_structure": "a measured one from the Crystallography Open Database"}, "ground_state": {"method": "r²SCAN+rVV10", "program": "dft", "energy_above_hull_meV_per_atom": 128, "magnetic_order": "none"}, "notes_on_the_results": {"notes": ["Electrons, whose edge lies at the zone-boundary point k = (0.5, 0, 0): 4.51 mₑ at 2° from the normal to the bc plane, 31.3 at 2° from c and 1700 along b, with a harmonic mean of 11.8. Their density-of-states mass, with all bands and valleys, is 9.66 mₑ. Two bands meet at the edge, to within 5 meV.", "Holes, whose edge lies at the zone-boundary point k = (0, 0, 0.5): 1.73 mₑ at 3° from the normal to the bc plane, 7.95 at 3° from c and 1600 along b, with a harmonic mean of 4.26. Their density-of-states mass, with all bands and valleys, is 5.24 mₑ. Two bands meet at the edge, to within 5 meV."], "on_the_method": {"known_error": "We have no test on crystals of molecules or on bands as narrow as its electrons' and holes', whose masses depend strongly on the functional, and whose real carriers often hop as small polarons."}}, "run_times": {"this_property": ["r²SCAN+rVV10 single point with band energies, 5 runs (72 atoms, 12 k-points): from 22 s (bands at 29 k-points) to 82 s (bands at 320 k-points) on 16 vCPUs, summing to 4.1 min.", "BoltzTraP2, band interpolation and Boltzmann transport (72 atoms, 8 bands, 161 irreducible k-points): 5 s on 4 vCPUs (AMD EPYC).", "Together these used 66 vCPU-minutes."]}}